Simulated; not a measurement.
{"formula": "Sc3AsP", "space_group": "Pmmn", "property": "magnetic ground state among collinear orders", "method": {"name": "r²SCAN", "program": "dft", "known_error": "On metals with no moment on V to Ni or in an f shell in our tests, it told rightly whether a magnet has a net moment or is an antiferromagnet in 4 of 7, gave moments to 7 of 18 that have no magnetic order, and made weak magnets' moments several times too large. Its competing phases and elements may have used any of our builds. Put on one zero, their energies agreed within 0.13 meV per atom in nine of ten, but about one magnetic run in fifty ended in another state."}, "notes": ["The moments are spins alone, and a site's is that within a sphere whose radius is about 0.4 of its atom's shortest bond.", "A label such as Sc2 counts that element's sites, in the structure's order."], "caution": "Some of these results are doubtful; see the notes after them.", "structure": {"origin_choice": 2, "cell": {"a": 3.871, "b": 6.125, "c": 8.435}, "sites": [["Sc", "2a", 0.25, 0.25, 0.0711], ["Sc", "4e", 0.25, 0.0106, 0.67], ["As", "2b", 0.25, 0.75, 0.1537], ["P", "2a", 0.25, 0.25, 0.4056]], "relaxed_in": "r²SCAN", "starting_structure": "a calculated one from the Alexandria database"}, "values": {"magnetic_order": "antiferromagnetic", "kind_of_order_is_decided_in_this_method": true, "net_moment_μB_per_formula_unit": 0.0, "site_moments_μB": {"Sc2": [0.15, -0.15]}, "list_of_orders": [{"order": "the ground state's order (spins opposed in none of the Sc2–Sc2 pairs at 3.19 Å, half at 3.46 Å and half at 5.90 Å)", "energy_meV_per_magnetic_atom": -3.4}, {"order": "parallel spins", "energy_meV_per_magnetic_atom": 0}, {"order": "spins opposed in none of the Sc2–Sc2 pairs at 3.19 Å, all at 3.46 Å and none at 5.90 Å", "energy_meV_per_magnetic_atom": 0.3}, {"order": "spins opposed in all of the Sc2–Sc2 pairs at 3.19 Å, half at 3.46 Å and half at 5.90 Å", "energy_meV_per_magnetic_atom": 0.9}]}, "ground_state": {"method": "r²SCAN", "program": "dft", "energy_above_hull_meV_per_atom": 62}, "notes_on_the_results": {"notes": ["By their coarse meshes of k-points, the list's energies can be several meV off.", "The crystal's relaxation began in space group P2_1/m with 10 atoms in the primitive cell, and ended within 0.03 Å of the higher symmetry of space group Pmmn.", "Spins are parallel out to 3.19 Å, and opposed in half of the Sc2–Sc2 pairs at 3.46 Å and in all at 3.87 Å. The spins form alternating (102) layers, 2.9 Å apart. DFT often gives a metal weak moments that the real one lacks, so this one's may not be real.", "This is the lowest state found from 14 collinear starts. The list's distances and energies, per magnetic atom, are from rougher runs with fewer k-points, on the structure relaxed from parallel spins. With the two compared states relaxed and with the full k-points, this state lies 4.8 meV per magnetic atom below parallel spins. The list leaves out further states, from +3.8 up. The atoms that count as magnetic here are 2/3 of the Sc."]}}